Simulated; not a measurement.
{"formula": "SrHfTe3", "space_group": "C2/m", "property": "refractive index and optical absorption", "method": {"name": "r²SCAN with spin–orbit coupling, by independent particles, with the shift that would give HSE06's gap without the coupling, and without excitons, local fields or phonons", "program": "dft", "known_error": "In our tests it missed 15 measured gaps of compounds of Tl, Pb or Bi by 0.4 eV on average, mostly too low, and eight refractive indices were 4% too high."}, "notes": ["Each transition is smeared by 0.1 eV, which limits how well an onset is placed.", "The onsets share the error of HSE06's gap. In our tests on 150 semiconductors to which it gave 1 to 4 eV, HSE06 missed the measured gap by 0.3 eV on average, and was up to about 1 eV too narrow in ionic ones.", "The remaining notes are on the crystal's structure and ground state.", "Without spin–orbit coupling, a narrow gap in r²SCAN+rVV10 of a compound of Sb, Te, Hg or Tl can be too wide as well as too narrow.", "With spin–orbit coupling a gap in r²SCAN+rVV10 is usually too narrow, so it needn't be nearer the real one than the gap without."], "caution": "The crystal's structure or ground state is in some doubt; see the notes after the results.", "values": {"refractive_index_at_long_wavelengths": 2.88, "electronic_permittivity": 8.28, "refractive_index_at_589_nm": 3.88, "refractive_index_at_589_nm_by_polarisation": {"perpendicular to the ab plane": 3.16, "along b": 4.11, "along a": 4.3}, "birefringence_at_long_wavelengths": 0.292, "birefringence_at_589_nm": 1.141, "abbe_number": null, "onset_of_direct_absorption_at_1_per_μm_eV": 1.66, "onset_above_band_gap_eV": 0.62, "onset_of_direct_absorption_at_10_per_μm_eV": 1.93, "direct_absorption_at_589_nm_per_μm": 21, "efficiency_of_an_ideal_solar_cell_0.5_μm_thick_by_direct_absorption_percent": 16.3}, "structure": {"cell": {"a": 7.534, "b": 12.743, "c": 8.12, "beta": 111.05}, "sites": [["Sr", "2a", 0, 0, 0], ["Sr", "2d", 0, 0.5, 0.5], ["Hf", "4g", 0, 0.3341, 0], ["Te", "4i", 0.2754, 0, 0.7741], ["Te", "8j", 0.2232, 0.3124, 0.7745]], "relaxed_in": "r²SCAN+rVV10", "starting_structure": "a calculated one from the Alexandria database"}, "ground_state": {"method": "r²SCAN+rVV10", "program": "dft", "energy_above_hull_meV_per_atom": 97, "magnetic_order": "none"}, "notes_on_the_results": {"notes": ["Every transition is moved up by 0.34 eV, which without the coupling would make the least direct gap 1.82 eV, as in HSE06. The coupling narrows r²SCAN's least direct gap by 0.23 eV, to 1.25 eV, which the shift makes 1.59 eV. It narrows r²SCAN's band gap by 0.27 eV, and the same change turns the 1.32 eV in HSE06 into 1.05 eV.", "Some polarisation reaches 1 per μm at 1.60 eV, and at 1.74 eV all of them do, a spread of 0.13 eV. The first polarisation lies along b and the last at 8° from c, 90° apart.", "Up to 9 eV, the mean ε₂, smoothed by 0.1 eV, has peaks of 9.1 at 2.3 eV, 7.6 at 5.1 eV and 7.2 at 7.0 eV.", "Light of 589 nm lies above the direct gap, so the index there is the real part of a complex one, which we haven't tested and which can change fast with the wavelength. The mean index doesn't rise from 656 nm to 486, where it is 3.78 and 3.07, so it has no Abbe number.", "Sunlight (AM1.5G) offers 45.8 mA/cm² above the band gap of 1.05 eV, of which a film 500 nm thick on a mirror, with no reflection at its front, absorbs 24.1 by direct transitions. With only the radiative loss of a perfect absorber with that gap, a film's efficiency would be 16.3%. With so indirect a gap a real film also absorbs with a phonon's help, as silicon does, and could be far more efficient.", "Without the coupling, by the same functional and shift, absorption would reach 1 per μm at 1.90 eV, which is 0.58 eV above its band gap of 1.32 eV; the spread between polarisations would be 0.12 eV; at 589 nm the absorption would be 11 per μm and the index 4.16; a film's efficiency would be 16.0%.", "The remaining notes are on the crystal's structure and ground state.", "Another structure of this formula, one built by analogy with a form of SrHfS₃, in space group Pnma, lies 22 meV per atom below the crystal."]}, "run_times": {"this_property": ["r²SCAN single point, 2 runs (10 atoms): 14 s (3×3×3 k-mesh) and 34 s (5×5×5 k-mesh) on 4 vCPUs (Intel Xeon).", "r²SCAN single point with band energies (10 atoms, 3×3×3 k-mesh, bands at 77 k-points): 10 s on 16 vCPUs (AMD EPYC).", "r²SCAN single point with band energies (10 atoms, 3×3×3 k-mesh, bands at 20 k-points): 20 s on 4 vCPUs (Intel Xeon).", "HSE06 single point with band energies (10 atoms, 45 k-points, bands at 9 k-points): 45 s on 16 vCPUs (Intel Xeon).", "r²SCAN+SOC single point with band energies (10 atoms, 3×3×3 k-mesh, with a search for the band edges over many further k-points): 38 s on 16 vCPUs (Intel Xeon).", "r²SCAN+SOC single point with independent-particle optics (10 atoms, 84 k-points, 672-point k-mesh for the optics, 332 bands): 20 min on 16 vCPUs (Intel Xeon).", "r²SCAN single point with independent-particle optics (10 atoms, 84 k-points, 672-point k-mesh for the optics, 166 bands): 68 s on 16 vCPUs (Intel Xeon).", "r²SCAN single point with independent-particle optics (10 atoms, 60 k-points, 30-point k-mesh for the optics, 166 bands, k·p interpolation between the k-points): 2.7 min on 4 vCPUs (Intel Xeon).", "Together these used 6.4 vCPU-hours."]}}